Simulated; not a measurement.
{"formula": "SrPt5Au7", "space_group": "Imm2", "property": "optical response and colour of a metal", "method": {"name": "r²SCAN", "program": "dft", "known_error": "In our tests on 21 metals, its reflectance near 633 nm missed the measured one by 4 percentage points in the median, but by 19 to 28 in copper, TiN and AuAl₂, and in an earlier test by 38 in VN."}, "notes": ["The spectrum is that of independent particles, without local fields or spin–orbit coupling. The free electrons' damping isn't calculated, but taken as 0.1 eV. The transitions between bands are smeared by 0.1 eV, and their lifetimes, which would smooth peaks and dips, are left out.", "A reflectance is a flat surface's at normal incidence, and the colour is that of its mirror reflection in daylight. They and ε are means over polarisations. The film is free-standing and has that mean ε, and the sunlight is AM1.5G. The sphere is far smaller than the wavelength, and a value for a range is a mean over photon energy.", "r²SCAN puts the filled d bands of Au too high, so any transitions from them begin too low, in a true metal by some tenths of an eV.", "The lowest plasmon is taken as the first energy at which ε₁ rises through zero with an ε₂ under 2, or under 5 if that zero is sharp."], "values": {"unscreened_plasma_energy_of_free_electrons_eV": 4.26, "least_unscreened_plasma_energy_over_polarisations_eV": 3.97, "polarisation_of_plasmon_and_onset": "along a", "lowest_plasmon_eV": null, "interband_onset_eV": null, "reflectance_percent": {"450 nm": 51, "550 nm": 55, "633 nm": 59, "650 nm": 60}, "permittivity_at_633_nm": {"ε1": -5.9, "ε2": 17}, "interband_ε2": {"0.5 eV": 98, "0.75 eV": 47, "1 eV": 39, "1.25 eV": 30, "1.5 eV": 22, "2 eV": 16, "3 eV": 11, "5 eV": 5.8}, "plasmonic_quality_−ε1/ε2_at_633_nm": 0.35, "colour_CIELAB": {"L*": 79, "a*": 1, "b*": 5, "C*": 5}, "sunlight_absorbed_by_an_opaque_piece_percent": 37, "daylight_through_a_10_nm_film_percent": 28, "width_of_hyperbolic_range_eV": 0.0, "absorption_of_a_small_sphere_in_water_um2_per_um3": {"400 to 700 nm": 20, "700 to 1350 nm": 4.9}, "mean_interband_ε2_from_800_to_2500_nm": 42}, "structure": {"cell": {"a": 5.491, "b": 9.327, "c": 9.311}, "sites": [["Sr", "2a", 0, 0, 0], ["Pt", "2b", 0, 0.5, 0.2627], ["Pt", "8e", 0.2501, 0.2478, 0.7525], ["Au", "2a", 0, 0, 0.3393], ["Au", "2a", 0, 0, 0.6662], ["Au", "2b", 0, 0.5, 0.7281], ["Au", "4d", 0, 0.2889, 0.5016], ["Au", "4d", 0, 0.343, 0.0013]], "relaxed_in": "r²SCAN", "starting_structure": "a calculated one from the Alexandria database"}, "ground_state": {"method": "r²SCAN", "program": "dft", "energy_above_hull_meV_per_atom": 39, "magnetic_order": "none"}, "notes_on_the_results": {"notes": ["The free electrons' plasma energy is 4.26 eV (4.6 along a, 4.2 along b and 4.0 along c). The plasmon is given for light polarised along a, where the crystal conducts best. That polarisation's ε₁ first rises through zero at 6.97 eV, but with an ε₂ of 3.5 that is too damped to count as a plasmon. With such a loss a zero counts only if its width is under a fifth of its energy, and this one's width is more than that energy. That polarisation has no plasmon up to 24 eV.", "For light polarised along a, the ε₂ of the transitions between bands is already over 1 at 0.3 eV, the lowest energy that is looked at, so no onset is given.", "At 633 nm, depending on the polarisation, it reflects 57% along a, 61% along b and 58% along c, a contrast of 4 points.", "The absorption of a small sphere of it in water has no strong, clear peak between 0.5 and 5 eV, but rises to 83 μm² per μm³ by 5 eV. The sphere's plasmon needs ε₁ near −3.5 and a small ε₂.", "From 5.75 eV to 6.97 eV, ε₁ is negative for one polarisation and positive for another, and that is the widest of several such stretches. But to count as hyperbolic it has to be larger in size than ε₂ in both, and no such range is 0.05 eV wide. Within that stretch it comes nearest at 6.30 eV, where ε is −0.45 + 3.9i along a, 0.48 + 4.2i along b and 0.33 + 4.3i along c."]}, "run_times": {"this_property": ["r²SCAN single point with independent-particle optics (13 atoms, 256 k-points, 128-point k-mesh for the optics, 218 bands, k·p interpolation between the k-points): 4.4 min on 4 vCPUs (Intel Xeon)."]}}